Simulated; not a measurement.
{"formula": "Mg3(PO4)2", "space_group": "P2_1/c", "property": "lattice thermal conductivity", "of": {"temperature_K": 300}, "method": {"name": "the phonons' Boltzmann equation with three-phonon, four-phonon and isotope scattering, and wave-like tunnelling between branches, on forces from r²SCAN", "program": "The DFT code, phono3py 4.13 and FourPhonon 1.3, with our own scripts for the force constants", "known_error": "In our test of r²SCAN near 300 K on 44 crystals that are bonded in three dimensions, it lay typically 13% above single crystals' measured values and 50% above polycrystals', and one in ten was off by a factor of 2."}, "notes": ["The conductivity is a mean over directions, for the perfect lattice as it is at 0 K, whether or not that survives to this temperature.", "The force constants were fitted to the forces in 70 randomly displaced supercells, with Born charges found by perturbation theory with r²SCAN.", "The strongest bonds set the cubic forces' share, which says little of a loosely held atom.", "The carriers' medians are weighted by the heat that each mode carries, and that of the free path needn't be the product of the other two. These medians follow whichever modes still carry the heat, so more scattering can raise them.", "Branches are counted from the lowest at each wavevector.", "The phonons' mesh has 225 wavevectors, and a listed mode's share of the heat is that of all its equivalent wavevectors together. The modes nearest Γ also stand for the longer waves that the mesh misses, so their shares, and those of the lowest frequencies, depend on the mesh.", "Tunnelling between branches is in the conductivity, and is left out of the shares of the heat and of the medians.", "The grains' walls are taken to scatter every phonon. The values by axis within one grain have the bulk crystal's tunnelling.", "An element's sites are numbered in the order in which the structure lists them.", "Wavevectors q are in the reciprocal axes of the conventional cell.", "The remaining notes are on the crystal's structure and ground state.", "The gap in r²SCAN is typically 20 to 30% too narrow, by our tests."], "structure": {"cell": {"a": 5.085, "b": 8.208, "c": 8.847, "beta": 120.93}, "sites": [["Mg", "2a", 0, 0, 0], ["Mg", "4e", 0.0119, 0.1435, 0.6077], ["P", "4e", 0.3364, 0.6952, 0.3011], ["O", "4e", 0.1825, 0.6354, 0.7395], ["O", "4e", 0.1922, 0.5753, 0.145], ["O", "4e", 0.26, 0.6449, 0.4417], ["O", "4e", 0.3172, 0.1988, 0.1233]], "relaxed_in": "r²SCAN", "starting_structure": "a measured one from the Crystallography Open Database"}, "values": {"conductivity_W_per_m_K": 7.6, "conductivity_by_axis_W_per_m_K": {"a": 9.6, "b": 5.7, "c": 8.9}, "principal_conductivities_W_per_m_K": [5.7, 7.2, 9.9], "isotopically_pure_conductivity_W_per_m_K": 7.7, "conductivity_in_100_nm_grains_W_per_m_K": 5.5, "conductivity_by_axis_within_one_100_nm_grain_W_per_m_K": {"a": 7.2, "b": 4.1, "c": 6.2}, "frequency_below_which_heat_is_carried_in_100_nm_grains_cm-1": {"50%": 104, "90%": 220}, "percent_of_heat_by_the_lowest_three_branches_in_100_nm_grains": 58, "lattice_thermal_diffusivity_mm2_per_s": 3.5, "isochoric_heat_capacity_MJ_per_m3_K": 2.19, "heat_carriers": {"median_free_path_nm": 27, "median_speed_km_per_s": 3.6, "median_lifetime_ps": 7.0, "percent_of_heat_capacity_that_carries_half_the_heat": 1.6}, "frequency_below_which_heat_is_carried_cm-1": {"50%": 84, "90%": 194}, "percent_of_heat_by_frequency_cm-1": {"0 to 50": 16, "50 to 75": 25, "75 to 100": 18, "100 to 125": 14, "125 to 150": 8, "150 to 175": 7, "175 to 200": 3, "200 to 225": 3, "225 to 250": 2, "over 250": 5}, "percent_of_heat_by_branch": {"1": 26, "2": 23, "3": 20, "4": 6, "5": 3, "6": 3, "7 to 78": 20}, "modes_that_carry_the_most_heat": [{"branch": 3, "at": "q = (0, 0, 1/5)", "equivalent_wavevectors": 2, "frequency_cm-1": 60, "speed_km_per_s": 6.8, "lifetime_ps": 21, "percent_of_heat": 2.9}, {"branch": 3, "at": "q = (1/9, 0, −1/5)", "equivalent_wavevectors": 2, "frequency_cm-1": 69, "speed_km_per_s": 7.8, "lifetime_ps": 16, "percent_of_heat": 2.7}, {"branch": 2, "at": "q = (0, 1/5, 1/5)", "equivalent_wavevectors": 4, "frequency_cm-1": 51, "speed_km_per_s": 4.2, "lifetime_ps": 24, "percent_of_heat": 2.1}, {"branch": 1, "at": "q = (1/9, 0, 0)", "equivalent_wavevectors": 2, "frequency_cm-1": 30, "speed_km_per_s": 3.4, "lifetime_ps": 62, "percent_of_heat": 2.0}, {"branch": 2, "at": "q = (1/9, 0, −1/5)", "equivalent_wavevectors": 2, "frequency_cm-1": 35, "speed_km_per_s": 3.8, "lifetime_ps": 47, "percent_of_heat": 1.9}, {"branch": 2, "at": "q = (1/9, 1/5, 0)", "equivalent_wavevectors": 4, "frequency_cm-1": 50, "speed_km_per_s": 4.2, "lifetime_ps": 22, "percent_of_heat": 1.9}, {"branch": 3, "at": "q = (1/9, 0, 0)", "equivalent_wavevectors": 2, "frequency_cm-1": 66, "speed_km_per_s": 7.8, "lifetime_ps": 11, "percent_of_heat": 1.9}, {"branch": 2, "at": "q = (1/9, 1/5, −1/5)", "equivalent_wavevectors": 4, "frequency_cm-1": 50, "speed_km_per_s": 4.1, "lifetime_ps": 23, "percent_of_heat": 1.9}], "heat_capacity_weighted_anharmonic_linewidth_percent_of_frequency": 1.5, "cubic_forces_at_classical_thermal_displacements_percent_of_harmonic": 13, "four_phonon_percent_of_heat_carrying_phonons_scattering": 8, "tunnelling_percent_of_conductivity": 5}, "ground_state": {"method": "r²SCAN", "program": "dft", "energy_above_hull_meV_per_atom": 0, "magnetic_order": "none"}, "notes_on_the_results": {"notes": ["The direction of the lowest principal value lies along b.", "The conductivity would be 8% higher without four-phonon scattering, and unchanged in the relaxation-time approximation.", "Our own correction for the longest sound waves, which phono3py's mesh samples poorly, gives 13% of the conductivity.", "Tunnelling isn't calculated again for the mean values without four-phonon scattering, with one isotope of each element and in grains, but is held at 0.40 W/(m K).", "By the fitted force constants, the lowest optical mode at Γ is 107 cm⁻¹, with 63% of its kinetic energy on O (31% on O4 and 26% on O3), 22% on Mg (14% on Mg2) and 14% on P; and the lowest mode of the waves that double the cell, at q = (1/2, 0, 0), is 60 cm⁻¹, moving the atoms mostly along c, with 53% of its kinetic energy on O (21% on O3 and 21% on O2), 26% on Mg (22% on Mg2) and 20% on P.", "A separate calculation of its harmonic spectrum, by frozen waves, found no imaginary mode at its own wavevectors."]}, "run_times": {"this_property": ["Drawing of randomly displaced supercells: 2 s on 4 vCPUs (Intel Xeon).", "r²SCAN single point, 74 runs: from 6 s (78 atoms, 4 k-points) to 28 s (130 atoms, 2×2×2 k-mesh) on 16 vCPUs (AMD EPYC), summing to 16 min.", "r²SCAN DFPT permittivity and Born charges with their ground state (26 atoms, 36 k-points, further k-points of its own for the field's response): 14 s on 16 vCPUs (AMD EPYC).", "phono3py and FourPhonon, phonon Boltzmann transport with three-phonon scattering and randomly sampled four-phonon processes, after a fit of force constants to given forces (26 atoms, 225 three-phonon q-points): 6.9 min on 16 vCPUs (AMD EPYC).", "Together these used 6.3 vCPU-hours."]}}